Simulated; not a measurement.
{"material": "amorphous Pr₀.₆Sc₀.₄O₁.₅ on 4H-SiC", "family": "amorphous insulators on GaN and silicon carbide", "design": {"channel": "4H-SiC", "host": "Pr", "guest": "Sc", "share": 0.4, "nitrogen": 0}, "what": "one periodic stack of amorphous Pr₀.₆Sc₀.₄O₁.₅ and 4H-SiC(0001), with two interfaces", "formula": "Pr23Sc15C120H24O69Si120", "method": "Quenched from the melt with the learned potential PET-MAD, and partly relaxed in r²SCAN (our DFT code) with the channel's inner planes held. The barriers use this stack's line-up, HSE06 edges for the channel, and dielectric-dependent PBE0 edges for the vibrating glass. The channel is two mirrored halves, whose backs are capped with hydrogen and face each other across a gap.", "check_against_measurements": {"summary": "Barriers for holes were compared with 18 photoemission values from three groups, mostly of simple oxides on GaN. A change of insulator within one group's values was 0.63 eV off, against 1.03 eV for predicting no change, but among the metal oxides alone it was hardly better than predicting no change. Barriers for electrons failed the same check (1.6 eV off, no better than no change), and oxynitrides, the interface's own dipole and the other properties are unchecked.", "properties": {"barrier for holes": {"bar": "missed, with an error in a change of 0.63 eV, where 0.5 was allowed and predicting no change gives 1.03", "least_change_taken_as_resolved": "0.65 eV"}}, "failed": {"barrier for electrons": "an error in a change of 1.63 eV, against a bar of 0.50 and 1.60 for predicting no change"}}, "known_limit": "Against 12 measured cases on GaN and SiC, ten of this method's conduction edges were within about 0.8 eV, as often high as low. MgO's was about 3 eV too low, and that of an oxide of Al and Ti 1.5 eV too high. So a change in the barrier for electrons between insulators was no better than predicting none. Where our DFT code holds a lanthanide's 4f shell in the core, it uses pslibrary's PAW files with an added f projector. That projector was set by agreement with VASP, so a repeat in VASP isn't wholly independent.", "caveats": ["The learned potential treated Pr as La. DFT has Pr with its 4f shell in the core, so the edges leave out any 4f levels.", "By our own rule, a cell is partly crystallised if its cations' strongest Bragg peak is over half a perfect crystal's. Glassy ones have 0.15 to 0.4 of it, and some lie between.", "The hybrid's gaps of these glasses can miss those of real films by about 2 eV either way. Silica's is 9.9 eV against a measured 8.9 (Afanas'ev and Stesmans, 2000), and MgO's barriers on GaN are 2.3 eV for holes and 0.1 for electrons, against a measured 1.2 and 2.8 (Supardan and colleagues, 2019)."], "quench_ps": 13.8, "partly_crystallised": false, "strongest_bragg_peak_of_the_cations": 0.432, "barriers_ev": {"electrons": 0.339, "holes": 1.91}, "r2scan_gap_at_one_k_point_ev": 0.769, "largest_force_left_ev_angstrom": 0.533, "structure_from_learned_potential": {"lattice_angstrom": [[9.228, 5.328, 0.0], [-9.228, 5.328, 0.0], [0.0, 0.0, 45.817]], "sites_fractional": [["Si", 0.0036, 0.5038, 0.5985], ["Si", 0.1711, 0.8347, 0.5987], ["Si", 0.9992, 0.0019, 0.5987], ["Si", 0.164, 0.3367, 0.5969], ["Si", 0.3378, 0.6663, 0.5916], ["Si", 0.3353, 0.167, 0.5993], ["Si", 0.4983, 0.4977, 0.5999], ["Si", 0.6675, 0.8313, 0.5991], ["Si", 0.4987, 0.9962, 0.5985], ["Si", 0.6672, 0.3333, 0.5997], ["Si", 0.8385, 0.6701, 0.5996], ["Si", 0.8302, 0.1643, 0.598], ["C", 0.1691, 0.6682, 0.5835], ["C", 0.3345, 0.0003, 0.5845], ["C", 0.1674, 0.1683, 0.5851], ["C", 0.3354, 0.498, 0.583], ["C", 0.5045, 0.8347, 0.5833], ["C", 0.5011, 0.3338, 0.5851], ["C", 0.6674, 0.6647, 0.5857], ["C", 0.8325, 0.9988, 0.5843], ["C", 0.6644, 0.1655, 0.5848], ["C", 0.835, 0.5014, 0.5854], ["C", 0.0038, 0.8358, 0.5851], ["C", 0.9962, 0.3336, 0.584], ["Si", 0.1667, 0.667, 0.5425], ["Si", 0.3334, 0.0004, 0.5435], ["Si", 0.1667, 0.1666, 0.5436], ["Si", 0.3342, 0.4994, 0.5423], ["Si", 0.5012, 0.834, 0.5425], ["Si", 0.5004, 0.3335, 0.5438], ["Si", 0.6669, 0.666, 0.544], ["Si", 0.8332, 0.9996, 0.5433], ["Si", 0.666, 0.1667, 0.5436], ["Si", 0.8332, 0.5, 0.5439], ["Si", 0.0006, 0.8339, 0.5437], ["Si", 0.9986, 0.3331, 0.5431], ["C", 0.1667, 0.5, 0.5295], ["C", 0.3333, 0.8333, 0.5295], ["C", 0.1667, 1.0, 0.5295], ["C", 0.3333, 0.3333, 0.5295], ["C", 0.5, 0.6667, 0.5295], ["C", 0.5, 0.1667, 0.5295], ["C", 0.6667, 0.5, 0.5295], ["C", 0.8333, 0.8333, 0.5295], ["C", 0.6667, 1.0, 0.5295], ["C", 0.8333, 0.3333, 0.5295], ["C", 0.0, 0.6667, 0.5295], ["C", 0.0, 0.1667, 0.5295], ["Si", 0.1667, 0.5, 0.4882], ["Si", 0.3333, 0.8333, 0.4882], ["Si", 0.1667, 1.0, 0.4882], ["Si", 0.3333, 0.3333, 0.4882], ["Si", 0.5, 0.6667, 0.4882], ["Si", 0.5, 0.1667, 0.4882], ["Si", 0.6667, 0.5, 0.4882], ["Si", 0.8333, 0.8333, 0.4882], ["Si", 0.6667, 1.0, 0.4882], ["Si", 0.8333, 0.3333, 0.4882], ["Si", 0.0, 0.6667, 0.4882], ["Si", 0.0, 0.1667, 0.4882], ["C", 0.1667, 0.6667, 0.4744], ["C", 0.3333, 0.0, 0.4744], ["C", 0.1667, 0.1667, 0.4744], ["C", 0.3333, 0.5, 0.4744], ["C", 0.5, 0.8333, 0.4744], ["C", 0.5, 0.3333, 0.4744], ["C", 0.6667, 0.6667, 0.4744], ["C", 0.8333, 0.0, 0.4744], ["C", 0.6667, 0.1667, 0.4744], ["C", 0.8333, 0.5, 0.4744], ["C", 0.0, 0.8333, 0.4744], ["C", 0.0, 0.3333, 0.4744], ["Si", 0.1667, 0.6667, 0.4332], ["Si", 0.3333, 0.0, 0.4332], ["Si", 0.1667, 0.1667, 0.4332], ["Si", 0.3333, 0.5, 0.4332], ["Si", 0.5, 0.8333, 0.4332], ["Si", 0.5, 0.3333, 0.4332], ["Si", 0.6667, 0.6667, 0.4332], ["Si", 0.8333, 0.0, 0.4332], ["Si", 0.6667, 0.1667, 0.4332], ["Si", 0.8333, 0.5, 0.4332], ["Si", 0.0, 0.8333, 0.4332], ["Si", 0.0, 0.3333, 0.4332], ["C", 1.0, 0.5, 0.4196], ["C", 0.1667, 0.8333, 0.4196], ["C", 0.0, 0.0, 0.4196], ["C", 0.1667, 0.3333, 0.4196], ["C", 0.3333, 0.6667, 0.4196], ["C", 0.3333, 0.1667, 0.4196], ["C", 0.5, 0.5, 0.4196], ["C", 0.6667, 0.8333, 0.4196], ["C", 0.5, 1.0, 0.4196], ["C", 0.6667, 0.3333, 0.4196], ["C", 0.8333, 0.6667, 0.4196], ["C", 0.8333, 0.1667, 0.4196], ["Si", 1.0, 0.5, 0.3783], ["Si", 0.1667, 0.8333, 0.3783], ["Si", 0.0, 0.0, 0.3783], ["Si", 0.1667, 0.3333, 0.3783], ["Si", 0.3333, 0.6667, 0.3783], ["Si", 0.3333, 0.1667, 0.3783], ["Si", 0.5, 0.5, 0.3783], ["Si", 0.6667, 0.8333, 0.3783], ["Si", 0.5, 1.0, 0.3783], ["Si", 0.6667, 0.3333, 0.3783], ["Si", 0.8333, 0.6667, 0.3783], ["Si", 0.8333, 0.1667, 0.3783], ["C", 0.1667, 0.6667, 0.3645], ["C", 0.3333, 0.0, 0.3645], ["C", 0.1667, 0.1667, 0.3645], ["C", 0.3333, 0.5, 0.3645], ["C", 0.5, 0.8333, 0.3645], ["C", 0.5, 0.3333, 0.3645], ["C", 0.6667, 0.6667, 0.3645], ["C", 0.8333, 0.0, 0.3645], ["C", 0.6667, 0.1667, 0.3645], ["C", 0.8333, 0.5, 0.3645], ["C", 0.0, 0.8333, 0.3645], ["C", 0.0, 0.3333, 0.3645], ["H", 0.1667, 0.6667, 0.3412], ["H", 0.3333, 0.0, 0.3412], ["H", 0.1667, 0.1667, 0.3412], ["H", 0.3333, 0.5, 0.3412], ["H", 0.5, 0.8333, 0.3412], ["H", 0.5, 0.3333, 0.3412], ["H", 0.6667, 0.6667, 0.3412], ["H", 0.8333, 0.0, 0.3412], ["H", 0.6667, 0.1667, 0.3412], ["H", 0.8333, 0.5, 0.3412], ["H", 0.0, 0.8333, 0.3412], ["H", 0.0, 0.3333, 0.3412], ["Si", 0.9977, 0.502, 0.0005], ["Si", 0.1677, 0.8358, 0.9989], ["Si", 0.9994, 0.0036, 0.999], ["Si", 0.1624, 0.3369, 0.9988], ["Si", 0.3287, 0.6678, 0.999], ["Si", 0.3303, 0.1708, 0.9993], ["Si", 0.5018, 0.4985, 0.9992], ["Si", 0.6682, 0.8347, 0.9995], ["Si", 0.5068, 0.9976, 0.0003], ["Si", 0.6563, 0.3227, 0.0012], ["Si", 0.8324, 0.6651, 0.0008], ["Si", 0.8334, 0.1697, 0.0003], ["C", 0.1647, 0.6688, 0.0137], ["C", 0.3366, 0.0029, 0.0119], ["C", 0.1642, 0.1696, 0.0131], ["C", 0.3333, 0.5014, 0.012], ["C", 0.4989, 0.8293, 0.0136], ["C", 0.4958, 0.3327, 0.0144], ["C", 0.6664, 0.6672, 0.0134], ["C", 0.833, 0.0016, 0.0133], ["C", 0.6667, 0.1641, 0.0149], ["C", 0.8279, 0.4957, 0.0136], ["C", 0.0003, 0.8353, 0.0127], ["C", 0.9986, 0.336, 0.014], ["Si", 0.1666, 0.6672, 0.0549], ["Si", 0.334, 0.0006, 0.0542], ["Si", 0.1662, 0.1674, 0.0546], ["Si", 0.3334, 0.5002, 0.0542], ["Si", 0.4997, 0.8323, 0.0549], ["Si", 0.4989, 0.3332, 0.0552], ["Si", 0.6664, 0.6668, 0.0548], ["Si", 0.8334, 0.0002, 0.0547], ["Si", 0.6667, 0.1661, 0.0555], ["Si", 0.8323, 0.4991, 0.055], ["Si", 0.0003, 0.8339, 0.0545], ["Si", 0.9999, 0.3337, 0.055], ["C", 0.1667, 0.5, 0.0686], ["C", 0.3333, 0.8333, 0.0686], ["C", 0.1667, 1.0, 0.0686], ["C", 0.3333, 0.3333, 0.0686], ["C", 0.5, 0.6667, 0.0686], ["C", 0.5, 0.1667, 0.0686], ["C", 0.6667, 0.5, 0.0686], ["C", 0.8333, 0.8333, 0.0686], ["C", 0.6667, 1.0, 0.0686], ["C", 0.8333, 0.3333, 0.0686], ["C", 0.0, 0.6667, 0.0686], ["C", 0.0, 0.1667, 0.0686], ["Si", 0.1667, 0.5, 0.1099], ["Si", 0.3333, 0.8333, 0.1099], ["Si", 0.1667, 1.0, 0.1099], ["Si", 0.3333, 0.3333, 0.1099], ["Si", 0.5, 0.6667, 0.1099], ["Si", 0.5, 0.1667, 0.1099], ["Si", 0.6667, 0.5, 0.1099], ["Si", 0.8333, 0.8333, 0.1099], ["Si", 0.6667, 1.0, 0.1099], ["Si", 0.8333, 0.3333, 0.1099], ["Si", 0.0, 0.6667, 0.1099], ["Si", 0.0, 0.1667, 0.1099], ["C", 0.1667, 0.6667, 0.1237], ["C", 0.3333, 0.0, 0.1237], ["C", 0.1667, 0.1667, 0.1237], ["C", 0.3333, 0.5, 0.1237], ["C", 0.5, 0.8333, 0.1237], ["C", 0.5, 0.3333, 0.1237], ["C", 0.6667, 0.6667, 0.1237], ["C", 0.8333, 0.0, 0.1237], ["C", 0.6667, 0.1667, 0.1237], ["C", 0.8333, 0.5, 0.1237], ["C", 0.0, 0.8333, 0.1237], ["C", 0.0, 0.3333, 0.1237], ["Si", 0.1667, 0.6667, 0.1649], ["Si", 0.3333, 0.0, 0.1649], ["Si", 0.1667, 0.1667, 0.1649], ["Si", 0.3333, 0.5, 0.1649], ["Si", 0.5, 0.8333, 0.1649], ["Si", 0.5, 0.3333, 0.1649], ["Si", 0.6667, 0.6667, 0.1649], ["Si", 0.8333, 0.0, 0.1649], ["Si", 0.6667, 0.1667, 0.1649], ["Si", 0.8333, 0.5, 0.1649], ["Si", 0.0, 0.8333, 0.1649], ["Si", 0.0, 0.3333, 0.1649], ["C", 1.0, 0.5, 0.1785], ["C", 0.1667, 0.8333, 0.1785], ["C", 0.0, 0.0, 0.1785], ["C", 0.1667, 0.3333, 0.1785], ["C", 0.3333, 0.6667, 0.1785], ["C", 0.3333, 0.1667, 0.1785], ["C", 0.5, 0.5, 0.1785], ["C", 0.6667, 0.8333, 0.1785], ["C", 0.5, 1.0, 0.1785], ["C", 0.6667, 0.3333, 0.1785], ["C", 0.8333, 0.6667, 0.1785], ["C", 0.8333, 0.1667, 0.1785], ["Si", 1.0, 0.5, 0.2198], ["Si", 0.1667, 0.8333, 0.2198], ["Si", 0.0, 0.0, 0.2198], ["Si", 0.1667, 0.3333, 0.2198], ["Si", 0.3333, 0.6667, 0.2198], ["Si", 0.3333, 0.1667, 0.2198], ["Si", 0.5, 0.5, 0.2198], ["Si", 0.6667, 0.8333, 0.2198], ["Si", 0.5, 1.0, 0.2198], ["Si", 0.6667, 0.3333, 0.2198], ["Si", 0.8333, 0.6667, 0.2198], ["Si", 0.8333, 0.1667, 0.2198], ["C", 0.1667, 0.6667, 0.2336], ["C", 0.3333, 0.0, 0.2336], ["C", 0.1667, 0.1667, 0.2336], ["C", 0.3333, 0.5, 0.2336], ["C", 0.5, 0.8333, 0.2336], ["C", 0.5, 0.3333, 0.2336], ["C", 0.6667, 0.6667, 0.2336], ["C", 0.8333, 0.0, 0.2336], ["C", 0.6667, 0.1667, 0.2336], ["C", 0.8333, 0.5, 0.2336], ["C", 0.0, 0.8333, 0.2336], ["C", 0.0, 0.3333, 0.2336], ["H", 0.1667, 0.6667, 0.2569], ["H", 0.3333, 0.0, 0.2569], ["H", 0.1667, 0.1667, 0.2569], ["H", 0.3333, 0.5, 0.2569], ["H", 0.5, 0.8333, 0.2569], ["H", 0.5, 0.3333, 0.2569], ["H", 0.6667, 0.6667, 0.2569], ["H", 0.8333, 0.0, 0.2569], ["H", 0.6667, 0.1667, 0.2569], ["H", 0.8333, 0.5, 0.2569], ["H", 0.0, 0.8333, 0.2569], ["H", 0.0, 0.3333, 0.2569], ["O", 0.3186, 0.6732, 0.963], ["O", 0.4142, 0.3757, 0.8269], ["Pr", 0.2797, 0.6778, 0.6561], ["O", 0.1917, 0.2494, 0.8736], ["Sc", 0.04, 0.0155, 0.7825], ["O", 0.9329, 0.3323, 0.7207], ["Sc", 0.1554, 0.8558, 0.8799], ["O", 0.6351, 0.649, 0.7109], ["O", 0.5437, 0.3327, 0.756], ["O", 0.7371, 0.0416, 0.8554], ["O", 0.5303, 0.9914, 0.9648], ["Pr", 0.1439, 0.774, 0.7349], ["O", 0.9349, 0.3407, 0.851], ["O", 0.8112, 0.3781, 0.919], ["Sc", 0.6167, 0.823, 0.8664], ["Sc", 0.5549, 0.0787, 0.8635], ["O", 0.8514, 0.6803, 0.6351], ["Sc", 0.2256, 0.1679, 0.8345], ["O", 0.4839, 0.4914, 0.6355], ["Pr", 0.9232, 0.346, 0.6689], ["O", 0.4158, 0.5982, 0.7565], ["O", 0.6601, 0.5407, 0.9064], ["Pr", 0.4477, 0.6264, 0.8079], ["O", 0.3215, 0.769, 0.7037], ["O", 0.6756, 0.0264, 0.6946], ["O", 0.3377, 0.1643, 0.6347], ["Pr", 0.2474, 0.2843, 0.6674], ["O", 0.3608, 0.3721, 0.7147], ["O", 0.5801, 0.0568, 0.9065], ["Pr", 0.4861, 0.6546, 0.9334], ["O", 0.0146, 0.1059, 0.8233], ["Pr", 0.3131, 0.9065, 0.8085], ["Sc", 0.8159, 0.7033, 0.8051], ["Pr", 0.463, 0.4044, 0.8756], ["O", 0.6846, 0.3493, 0.6941], ["O", 0.989, 0.6948, 0.9073], ["Pr", 0.1867, 0.4476, 0.7336], ["O", 0.054, 0.9347, 0.7403], ["Sc", 0.713, 0.4677, 0.9422], ["Pr", 0.3101, 0.1532, 0.7405], ["O", 0.1065, 0.6891, 0.8518], ["Sc", 0.9661, 0.3475, 0.9353], ["O", 0.795, 0.2855, 0.784], ["O", 0.2918, 0.0289, 0.8528], ["Pr", 0.1611, 0.1949, 0.9281], ["O", 0.9994, 0.0094, 0.9632], ["O", 0.5139, 0.8542, 0.7875], ["Sc", 0.7955, 0.9882, 0.6615], ["Pr", 0.6794, 0.5422, 0.669], ["Pr", 0.511, 0.8527, 0.7364], ["O", 0.5454, 0.0901, 0.8184], ["O", 0.9285, 0.1622, 0.9106], ["Pr", 0.0536, 0.8857, 0.6689], ["O", 0.5178, 0.4981, 0.9632], ["O", 0.1655, 0.3644, 0.6312], ["O", 0.1794, 0.4807, 0.6838], ["Sc", 0.1401, 0.6702, 0.9348], ["O", 0.0219, 0.8264, 0.798], ["O", 0.5991, 0.2916, 0.8624], ["Pr", 0.5113, 0.1261, 0.67], ["O", 0.1129, 0.2135, 0.755], ["O", 0.8335, 0.1778, 0.9645], ["O", 0.8292, 0.6552, 0.9649], ["O", 0.6912, 0.8532, 0.9077], ["Sc", 0.9634, 0.1864, 0.8649], ["O", 0.8216, 0.1561, 0.6335], ["Pr", 0.8908, 0.8262, 0.9281], ["O", 0.9896, 0.0021, 0.6344], ["O", 0.1743, 0.8383, 0.9629], ["O", 0.6618, 0.8303, 0.6344], ["Sc", 0.5297, 0.5092, 0.7411], ["Pr", 0.796, 0.417, 0.7404], ["O", 0.1464, 0.3424, 0.9632], ["O", 0.2379, 0.5552, 0.8285], ["O", 0.8047, 0.5281, 0.8223], ["Pr", 0.7376, 0.0501, 0.8039], ["O", 0.0798, 0.5711, 0.7615], ["Pr", 0.9033, 0.1013, 0.7257], ["O", 0.6266, 0.2955, 0.9663], ["Sc", 0.7091, 0.0263, 0.9335], ["O", 0.6686, 0.3325, 0.6353], ["O", 0.6831, 0.7485, 0.8314], ["O", 0.0272, 0.5257, 0.6337], ["Sc", 0.2627, 0.6429, 0.8702], ["O", 0.9998, 0.5095, 0.9646], ["O", 0.0002, 0.175, 0.6804], ["O", 0.1289, 0.5087, 0.908], ["Pr", 0.8553, 0.4904, 0.8758], ["O", 0.6751, 0.8403, 0.9634], ["O", 0.2841, 0.8108, 0.9041], ["Sc", 0.8341, 0.7744, 0.7306], ["O", 0.7361, 0.6207, 0.7648], ["O", 0.4875, 0.9733, 0.6335], ["Pr", 0.5894, 0.3136, 0.8071], ["O", 0.2766, 0.0638, 0.6915], ["O", 0.2611, 0.1031, 0.7943], ["Pr", 0.0101, 0.4928, 0.8103], ["O", 0.4427, 0.8393, 0.8523], ["O", 0.3623, 0.9505, 0.7537], ["O", 0.1792, 0.8243, 0.6342], ["O", 0.8194, 0.9318, 0.7661], ["O", 0.3205, 0.1751, 0.9635], ["O", 0.4422, 0.616, 0.8805], ["Pr", 0.389, 0.0338, 0.9353], ["O", 0.9207, 0.667, 0.7072], ["O", 0.8601, 0.8941, 0.6929], ["O", 0.1288, 0.9863, 0.9084]]}, "structure_after_r2scan": {"lattice_angstrom": [[9.228, 5.328, 0.0], [-9.228, 5.328, 0.0], [0.0, 0.0, 45.817]], "sites_fractional": [["Si", 0.9954, 0.4956, 0.6004], ["Si", 0.1648, 0.8332, 0.5992], ["Si", 0.9917, 0.997, 0.5981], ["Si", 0.1604, 0.3314, 0.5993], ["Si", 0.3315, 0.6618, 0.5873], ["Si", 0.3247, 0.1615, 0.5996], ["Si", 0.5021, 0.4958, 0.6003], ["Si", 0.6602, 0.8246, 0.5983], ["Si", 0.4916, 0.9911, 0.5983], ["Si", 0.6578, 0.3238, 0.5995], ["Si", 0.8359, 0.6688, 0.5987], ["Si", 0.8251, 0.1578, 0.5996], ["C", 0.163, 0.6633, 0.585], ["C", 0.3294, 0.9975, 0.5847], ["C", 0.1607, 0.1651, 0.5851], ["C", 0.3328, 0.4948, 0.5849], ["C", 0.4978, 0.8297, 0.583], ["C", 0.4942, 0.328, 0.5853], ["C", 0.6648, 0.6621, 0.5849], ["C", 0.8254, 0.9942, 0.5843], ["C", 0.6607, 0.1594, 0.5853], ["C", 0.8294, 0.4957, 0.5861], ["C", 0.0007, 0.8339, 0.5844], ["C", 0.9932, 0.3288, 0.5857], ["Si", 0.165, 0.6664, 0.5424], ["Si", 0.3325, 0.0005, 0.5436], ["Si", 0.1651, 0.1661, 0.5438], ["Si", 0.3338, 0.498, 0.5424], ["Si", 0.501, 0.834, 0.5418], ["Si", 0.4994, 0.3325, 0.544], ["Si", 0.6669, 0.6655, 0.5437], ["Si", 0.8321, 0.999, 0.5434], ["Si", 0.6656, 0.1657, 0.5439], ["Si", 0.832, 0.4983, 0.5443], ["Si", 0.0007, 0.8343, 0.5435], ["Si", 0.9974, 0.3314, 0.5441], ["C", 0.1667, 0.5, 0.5295], ["C", 0.3333, 0.8333, 0.5295], ["C", 0.1667, 1.0, 0.5295], ["C", 0.3333, 0.3333, 0.5295], ["C", 0.5, 0.6667, 0.5295], ["C", 0.5, 0.1667, 0.5295], ["C", 0.6667, 0.5, 0.5295], ["C", 0.8333, 0.8333, 0.5295], ["C", 0.6667, 1.0, 0.5295], ["C", 0.8333, 0.3333, 0.5295], ["C", 0.0, 0.6667, 0.5295], ["C", 0.0, 0.1667, 0.5295], ["Si", 0.1667, 0.5, 0.4882], ["Si", 0.3333, 0.8333, 0.4882], ["Si", 0.1667, 1.0, 0.4882], ["Si", 0.3333, 0.3333, 0.4882], ["Si", 0.5, 0.6667, 0.4882], ["Si", 0.5, 0.1667, 0.4882], ["Si", 0.6667, 0.5, 0.4882], ["Si", 0.8333, 0.8333, 0.4882], ["Si", 0.6667, 1.0, 0.4882], ["Si", 0.8333, 0.3333, 0.4882], ["Si", 0.0, 0.6667, 0.4882], ["Si", 0.0, 0.1667, 0.4882], ["C", 0.1667, 0.6667, 0.4744], ["C", 0.3333, 0.0, 0.4744], ["C", 0.1667, 0.1667, 0.4744], ["C", 0.3333, 0.5, 0.4744], ["C", 0.5, 0.8333, 0.4744], ["C", 0.5, 0.3333, 0.4744], ["C", 0.6667, 0.6667, 0.4744], ["C", 0.8333, 0.0, 0.4744], ["C", 0.6667, 0.1667, 0.4744], ["C", 0.8333, 0.5, 0.4744], ["C", 0.0, 0.8333, 0.4744], ["C", 0.0, 0.3333, 0.4744], ["Si", 0.1667, 0.6667, 0.4332], ["Si", 0.3333, 0.0, 0.4332], ["Si", 0.1667, 0.1667, 0.4332], ["Si", 0.3333, 0.5, 0.4332], ["Si", 0.5, 0.8333, 0.4332], ["Si", 0.5, 0.3333, 0.4332], ["Si", 0.6667, 0.6667, 0.4332], ["Si", 0.8333, 0.0, 0.4332], ["Si", 0.6667, 0.1667, 0.4332], ["Si", 0.8333, 0.5, 0.4332], ["Si", 0.0, 0.8333, 0.4332], ["Si", 0.0, 0.3333, 0.4332], ["C", 1.0, 0.5, 0.4196], ["C", 0.1667, 0.8333, 0.4196], ["C", 0.0, 0.0, 0.4196], ["C", 0.1667, 0.3333, 0.4196], ["C", 0.3333, 0.6667, 0.4196], ["C", 0.3333, 0.1667, 0.4196], ["C", 0.5, 0.5, 0.4196], ["C", 0.6667, 0.8333, 0.4196], ["C", 0.5, 1.0, 0.4196], ["C", 0.6667, 0.3333, 0.4196], ["C", 0.8333, 0.6667, 0.4196], ["C", 0.8333, 0.1667, 0.4196], ["Si", 1.0, 0.5, 0.3783], ["Si", 0.1667, 0.8333, 0.3783], ["Si", 0.0, 0.0, 0.3783], ["Si", 0.1667, 0.3333, 0.3783], ["Si", 0.3333, 0.6667, 0.3783], ["Si", 0.3333, 0.1667, 0.3783], ["Si", 0.5, 0.5, 0.3783], ["Si", 0.6667, 0.8333, 0.3783], ["Si", 0.5, 1.0, 0.3783], ["Si", 0.6667, 0.3333, 0.3783], ["Si", 0.8333, 0.6667, 0.3783], ["Si", 0.8333, 0.1667, 0.3783], ["C", 0.1667, 0.6667, 0.3645], ["C", 0.3333, 0.0, 0.3645], ["C", 0.1667, 0.1667, 0.3645], ["C", 0.3333, 0.5, 0.3645], ["C", 0.5, 0.8333, 0.3645], ["C", 0.5, 0.3333, 0.3645], ["C", 0.6667, 0.6667, 0.3645], ["C", 0.8333, 0.0, 0.3645], ["C", 0.6667, 0.1667, 0.3645], ["C", 0.8333, 0.5, 0.3645], ["C", 0.0, 0.8333, 0.3645], ["C", 0.0, 0.3333, 0.3645], ["H", 0.1667, 0.6667, 0.3412], ["H", 0.3333, 0.0, 0.3412], ["H", 0.1667, 0.1667, 0.3412], ["H", 0.3333, 0.5, 0.3412], ["H", 0.5, 0.8333, 0.3412], ["H", 0.5, 0.3333, 0.3412], ["H", 0.6667, 0.6667, 0.3412], ["H", 0.8333, 0.0, 0.3412], ["H", 0.6667, 0.1667, 0.3412], ["H", 0.8333, 0.5, 0.3412], ["H", 0.0, 0.8333, 0.3412], ["H", 0.0, 0.3333, 0.3412], ["Si", 0.9969, 0.5029, 0.0002], ["Si", 0.169, 0.8372, 0.999], ["Si", 0.0014, 0.0051, 0.9987], ["Si", 0.1641, 0.3381, 0.999], ["Si", 0.3301, 0.6688, 0.9994], ["Si", 0.3329, 0.1715, 0.9995], ["Si", 0.4989, 0.4999, 0.9992], ["Si", 0.6689, 0.8363, 0.9998], ["Si", 0.5075, 0.0003, 0.0006], ["Si", 0.6601, 0.3295, 0.0006], ["Si", 0.8331, 0.6682, 0.0009], ["Si", 0.8346, 0.1711, 0.0], ["C", 0.1648, 0.669, 0.0133], ["C", 0.3373, 0.0036, 0.0123], ["C", 0.1663, 0.1709, 0.013], ["C", 0.3324, 0.5025, 0.0128], ["C", 0.4998, 0.8317, 0.0137], ["C", 0.4975, 0.3346, 0.0141], ["C", 0.6662, 0.6683, 0.0133], ["C", 0.8344, 0.0033, 0.0132], ["C", 0.6681, 0.1679, 0.0143], ["C", 0.8299, 0.4993, 0.0137], ["C", 0.0018, 0.8372, 0.0128], ["C", 0.9994, 0.3374, 0.0136], ["Si", 0.1662, 0.6669, 0.0547], ["Si", 0.3342, 0.0007, 0.0543], ["Si", 0.1666, 0.1676, 0.0544], ["Si", 0.3331, 0.5003, 0.0544], ["Si", 0.4999, 0.8325, 0.0549], ["Si", 0.4992, 0.3335, 0.0549], ["Si", 0.6662, 0.6668, 0.0547], ["Si", 0.8336, 0.0005, 0.0546], ["Si", 0.667, 0.1668, 0.0551], ["Si", 0.8326, 0.4995, 0.0549], ["Si", 0.0006, 0.8343, 0.0544], ["Si", 0.9999, 0.334, 0.0548], ["C", 0.1667, 0.5, 0.0686], ["C", 0.3333, 0.8333, 0.0686], ["C", 0.1667, 1.0, 0.0686], ["C", 0.3333, 0.3333, 0.0686], ["C", 0.5, 0.6667, 0.0686], ["C", 0.5, 0.1667, 0.0686], ["C", 0.6667, 0.5, 0.0686], ["C", 0.8333, 0.8333, 0.0686], ["C", 0.6667, 1.0, 0.0686], ["C", 0.8333, 0.3333, 0.0686], ["C", 0.0, 0.6667, 0.0686], ["C", 0.0, 0.1667, 0.0686], ["Si", 0.1667, 0.5, 0.1099], ["Si", 0.3333, 0.8333, 0.1099], ["Si", 0.1667, 1.0, 0.1099], ["Si", 0.3333, 0.3333, 0.1099], ["Si", 0.5, 0.6667, 0.1099], ["Si", 0.5, 0.1667, 0.1099], ["Si", 0.6667, 0.5, 0.1099], ["Si", 0.8333, 0.8333, 0.1099], ["Si", 0.6667, 1.0, 0.1099], ["Si", 0.8333, 0.3333, 0.1099], ["Si", 0.0, 0.6667, 0.1099], ["Si", 0.0, 0.1667, 0.1099], ["C", 0.1667, 0.6667, 0.1237], ["C", 0.3333, 0.0, 0.1237], ["C", 0.1667, 0.1667, 0.1237], ["C", 0.3333, 0.5, 0.1237], ["C", 0.5, 0.8333, 0.1237], ["C", 0.5, 0.3333, 0.1237], ["C", 0.6667, 0.6667, 0.1237], ["C", 0.8333, 0.0, 0.1237], ["C", 0.6667, 0.1667, 0.1237], ["C", 0.8333, 0.5, 0.1237], ["C", 0.0, 0.8333, 0.1237], ["C", 0.0, 0.3333, 0.1237], ["Si", 0.1667, 0.6667, 0.1649], ["Si", 0.3333, 0.0, 0.1649], ["Si", 0.1667, 0.1667, 0.1649], ["Si", 0.3333, 0.5, 0.1649], ["Si", 0.5, 0.8333, 0.1649], ["Si", 0.5, 0.3333, 0.1649], ["Si", 0.6667, 0.6667, 0.1649], ["Si", 0.8333, 0.0, 0.1649], ["Si", 0.6667, 0.1667, 0.1649], ["Si", 0.8333, 0.5, 0.1649], ["Si", 0.0, 0.8333, 0.1649], ["Si", 0.0, 0.3333, 0.1649], ["C", 1.0, 0.5, 0.1785], ["C", 0.1667, 0.8333, 0.1785], ["C", 0.0, 0.0, 0.1785], ["C", 0.1667, 0.3333, 0.1785], ["C", 0.3333, 0.6667, 0.1785], ["C", 0.3333, 0.1667, 0.1785], ["C", 0.5, 0.5, 0.1785], ["C", 0.6667, 0.8333, 0.1785], ["C", 0.5, 1.0, 0.1785], ["C", 0.6667, 0.3333, 0.1785], ["C", 0.8333, 0.6667, 0.1785], ["C", 0.8333, 0.1667, 0.1785], ["Si", 1.0, 0.5, 0.2198], ["Si", 0.1667, 0.8333, 0.2198], ["Si", 0.0, 0.0, 0.2198], ["Si", 0.1667, 0.3333, 0.2198], ["Si", 0.3333, 0.6667, 0.2198], ["Si", 0.3333, 0.1667, 0.2198], ["Si", 0.5, 0.5, 0.2198], ["Si", 0.6667, 0.8333, 0.2198], ["Si", 0.5, 1.0, 0.2198], ["Si", 0.6667, 0.3333, 0.2198], ["Si", 0.8333, 0.6667, 0.2198], ["Si", 0.8333, 0.1667, 0.2198], ["C", 0.1667, 0.6667, 0.2336], ["C", 0.3333, 0.0, 0.2336], ["C", 0.1667, 0.1667, 0.2336], ["C", 0.3333, 0.5, 0.2336], ["C", 0.5, 0.8333, 0.2336], ["C", 0.5, 0.3333, 0.2336], ["C", 0.6667, 0.6667, 0.2336], ["C", 0.8333, 0.0, 0.2336], ["C", 0.6667, 0.1667, 0.2336], ["C", 0.8333, 0.5, 0.2336], ["C", 0.0, 0.8333, 0.2336], ["C", 0.0, 0.3333, 0.2336], ["H", 0.1667, 0.6667, 0.2569], ["H", 0.3333, 0.0, 0.2569], ["H", 0.1667, 0.1667, 0.2569], ["H", 0.3333, 0.5, 0.2569], ["H", 0.5, 0.8333, 0.2569], ["H", 0.5, 0.3333, 0.2569], ["H", 0.6667, 0.6667, 0.2569], ["H", 0.8333, 0.0, 0.2569], ["H", 0.6667, 0.1667, 0.2569], ["H", 0.8333, 0.5, 0.2569], ["H", 0.0, 0.8333, 0.2569], ["H", 0.0, 0.3333, 0.2569], ["O", 0.3218, 0.6744, 0.9633], ["O", 0.4391, 0.4036, 0.8224], ["Pr", 0.2832, 0.6925, 0.6538], ["O", 0.2788, 0.2889, 0.8785], ["Sc", 0.0728, 0.039, 0.7915], ["O", 0.9479, 0.288, 0.7238], ["Sc", 0.1575, 0.859, 0.8809], ["O", 0.6507, 0.596, 0.7056], ["O", 0.5678, 0.3287, 0.7535], ["O", 0.7628, 0.0593, 0.8545], ["O", 0.5323, 0.9972, 0.9648], ["Pr", 0.1618, 0.7613, 0.7285], ["O", 0.9631, 0.3616, 0.8478], ["O", 0.8281, 0.3642, 0.9155], ["Sc", 0.6286, 0.8461, 0.867], ["Sc", 0.5477, 0.0948, 0.8634], ["O", 0.8534, 0.687, 0.6335], ["Sc", 0.277, 0.1938, 0.84], ["O", 0.5024, 0.4905, 0.636], ["Pr", 0.9696, 0.3243, 0.6707], ["O", 0.438, 0.6131, 0.7538], ["O", 0.6933, 0.5581, 0.908], ["Pr", 0.4683, 0.6465, 0.8054], ["O", 0.3524, 0.8252, 0.695], ["O", 0.6918, 0.0011, 0.6975], ["O", 0.305, 0.1501, 0.635], ["Pr", 0.3143, 0.3264, 0.6693], ["O", 0.3631, 0.3646, 0.7199], ["O", 0.5815, 0.0601, 0.9055], ["Pr", 0.4905, 0.6603, 0.9342], ["O", 0.0638, 0.1271, 0.8308], ["Pr", 0.334, 0.9128, 0.8089], ["Sc", 0.83, 0.7311, 0.8025], ["Pr", 0.5238, 0.4723, 0.8706], ["O", 0.737, 0.3209, 0.6907], ["O", 0.994, 0.6898, 0.9095], ["Pr", 0.1927, 0.4243, 0.7378], ["O", 0.0658, 0.9155, 0.7299], ["Sc", 0.7675, 0.4797, 0.9406], ["Pr", 0.3237, 0.1445, 0.742], ["O", 0.1088, 0.6953, 0.8528], ["Sc", 0.9849, 0.347, 0.9348], ["O", 0.8183, 0.3106, 0.786], ["O", 0.3212, 0.0346, 0.8563], ["Pr", 0.1871, 0.2078, 0.9281], ["O", 0.0053, 0.0118, 0.9631], ["O", 0.5483, 0.8788, 0.7855], ["Sc", 0.7869, 0.9546, 0.6601], ["Pr", 0.7303, 0.5166, 0.6659], ["Pr", 0.5162, 0.854, 0.7352], ["O", 0.5614, 0.1065, 0.8181], ["O", 0.9629, 0.1778, 0.9088], ["Pr", 0.1035, 0.9546, 0.6682], ["O", 0.498, 0.4988, 0.9636], ["O", 0.1699, 0.3576, 0.6343], ["O", 0.2045, 0.5073, 0.6888], ["Sc", 0.1484, 0.6714, 0.9354], ["O", 0.043, 0.8343, 0.799], ["O", 0.6152, 0.3107, 0.8608], ["Pr", 0.5405, 0.1076, 0.6721], ["O", 0.1322, 0.1924, 0.7582], ["O", 0.8388, 0.1796, 0.964], ["O", 0.8333, 0.6629, 0.9652], ["O", 0.7036, 0.8679, 0.908], ["Sc", 0.9739, 0.1999, 0.8646], ["O", 0.8166, 0.1434, 0.6358], ["Pr", 0.8937, 0.8318, 0.9285], ["O", 0.9709, 0.9929, 0.6334], ["O", 0.181, 0.8404, 0.963], ["O", 0.6399, 0.8164, 0.6336], ["Sc", 0.5457, 0.5036, 0.7404], ["Pr", 0.8204, 0.4, 0.7379], ["O", 0.1502, 0.3441, 0.9632], ["O", 0.2593, 0.6012, 0.8239], ["O", 0.8143, 0.553, 0.8223], ["Pr", 0.7579, 0.0784, 0.8042], ["O", 0.0872, 0.5651, 0.7584], ["Pr", 0.9295, 0.0627, 0.7268], ["O", 0.6452, 0.3169, 0.9653], ["Sc", 0.7057, 0.0302, 0.9345], ["O", 0.6453, 0.3088, 0.6349], ["O", 0.6827, 0.7436, 0.8344], ["O", 0.0156, 0.5113, 0.636], ["Sc", 0.2759, 0.6591, 0.8697], ["O", 0.9903, 0.5078, 0.9635], ["O", 0.0658, 0.1642, 0.684], ["O", 0.1468, 0.5173, 0.908], ["Pr", 0.874, 0.4965, 0.8746], ["O", 0.6743, 0.8431, 0.9635], ["O", 0.2884, 0.8143, 0.9039], ["Sc", 0.8494, 0.7379, 0.7236], ["O", 0.7492, 0.6345, 0.763], ["O", 0.4736, 0.9546, 0.633], ["Pr", 0.6105, 0.3319, 0.8054], ["O", 0.3371, 0.1104, 0.6915], ["O", 0.295, 0.1153, 0.7979], ["Pr", 0.0216, 0.5292, 0.8089], ["O", 0.4556, 0.8573, 0.8513], ["O", 0.3603, 0.9346, 0.7541], ["O", 0.1693, 0.8226, 0.6349], ["O", 0.8617, 0.9491, 0.7774], ["O", 0.3288, 0.1742, 0.9635], ["O", 0.4528, 0.6421, 0.8818], ["Pr", 0.3869, 0.0299, 0.9352], ["O", 0.9273, 0.6224, 0.7066], ["O", 0.8626, 0.8691, 0.6901], ["O", 0.1283, 0.9879, 0.9078]]}, "definitions": "The barrier for holes is the channel's valence edge less the insulator's, and that for electrons is the insulator's conduction edge less the channel's. By our own rule, the glass's valence edge passes over one filled level for every 20 anions, which in oxides usually puts it 0.2 to 0.7 eV under the highest, and with nitrogen can put it further. Its conduction edge passes over up to as many empty levels that are spread over fewer than ten atoms.", "run_times": ["r²SCAN and HSE06 on the channel's crystal in our DFT code (8 atoms): 8 s on 16 vCPUs (Intel Xeon).", "melt, quench and vibrations of the glass with PET-MAD, 6 runs (100 atoms): 1,997 to 2,659 s each on 4 vCPUs (AMD EPYC).", "r²SCAN relaxation of the glass in our DFT code, 6 runs (100 atoms): 139 to 370 s each on 16 vCPUs (AMD EPYC, Intel Xeon).", "levels of the glass in our DFT code, once with HSE06 and twice with dielectric-dependent PBE0, 6 runs (100 atoms): 253 to 613 s each on 16 vCPUs (AMD EPYC, Intel Xeon).", "melt and quench of the insulator on the channel with PET-MAD, 10 runs (275 atoms): 753 to 2,387 s each on 16 vCPUs (AMD EPYC, Intel Xeon).", "r²SCAN relaxation of the stack in our DFT code, 10 runs (371 atoms): 237 to 922 s each on 16 vCPUs (AMD EPYC, Intel Xeon)."]}